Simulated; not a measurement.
{"formula": "MgNi2PdN", "space_group": "P4/mmm", "property": "orbital make-up of the electronic states", "method": {"name": "r²SCAN, with Löwdin's projections of the states", "program": "our DFT code", "known_error": "In our tests on 61 crystals, our DFT code and VASP agreed within 0.05 eV on a centre and 1 point on a share nine times in ten, but another choice of orbitals often changes a share by 10 to 60% of itself, and typically moves a centre by 0.1 eV, or by 0.3 for an early metal's d and 0.7 for a metal's p."}, "notes": ["Our DFT code projects the states on free atoms' orbitals, made orthogonal by Löwdin's method, and our own script averages over energy, so counts and shares are approximate.", "A shell's centre is the mean energy of the middle 80% of its filled states, over all its element's atoms, and its marks are the means around their 10% and 90% points. Its count includes its share of the bonds, so a formally empty shell has one too.", "What a shell has below the lowest energy that is counted, as in the 2s bands of N, O and F, is left out, so its count can be short.", "Energies are from the Fermi level, and states are counted down to −12 eV. A shell may have gaps between its marks, so its centre is a mean and needn't be a level. Weight in a distant band can pull a mark far out, and the centre too.", "Densities of states are of both spins, and are converged to about 5%, except beside narrow peaks and in dips. Those at the Fermi level are averaged over about 0.1 eV, so beside a steep edge they take in its tail.", "The rest of the states lies in shells that aren't named, such as most elements' outer s, or in no orbital, as between the atoms. Most metals' empty p shells aren't projected on, so their neighbours' counts and shares take in part of that weight."], "structure": {"cell": {"a": 3.722, "c": 4.198}, "sites": [["Mg", "1a", 0, 0, 0], ["Ni", "2e", 0, 0.5, 0.5], ["Pd", "1c", 0.5, 0.5, 0], ["N", "1b", 0, 0, 0.5]], "relaxed_in": "r²SCAN", "starting_structure": "a calculated one from the Alexandria database"}, "values": {"filled_shells": {"Ni 3d": {"electrons_per_atom": 8.7, "centre_eV": -1.82, "lower_mark_eV": -4.4, "upper_mark_eV": -0.5}, "Pd 4d": {"electrons_per_atom": 9.6, "centre_eV": -2.81, "lower_mark_eV": -3.9, "upper_mark_eV": -1.2}, "N 2p": {"electrons_per_atom": 4.5, "centre_eV": -5.86, "lower_mark_eV": -7.5, "upper_mark_eV": -1.6}}, "states_at_the_fermi_level_per_eV_per_atom": 0.55, "mean_states_per_eV_per_atom_in_ranges_from_the_fermi_level": {"−1.5 to 0 eV": 1.33, "−0.3 to 0 eV": 0.61, "0 to 0.3 eV": 0.49, "0 to 1.5 eV": 0.34}, "shares_at_the_fermi_level_percent": {"Ni 3d": 65, "N 2p": 17, "Pd 4d": 5, "the rest": 13}, "states_at_the_fermi_level_per_eV_per_atom_of_its_element": {"Ni 3d": 0.88, "Pd 4d": 0.14, "N 2p": 0.47}}, "ground_state": {"method": "r²SCAN", "program": "our DFT code", "energy_above_hull_meV_per_atom": 66, "magnetic_order": "none"}, "notes_on_the_results": {"notes": ["Within 1.5 eV of the Fermi level the density of states, per eV and atom and averaged over about 0.1 eV, is highest (2.04) at −1.20 eV. It stays above half of that from −2.12 to −0.38 eV, which reaches beyond those 1.5 eV. Within 1.5 eV of the Fermi level it is lowest (0.23) at +1.00 eV."]}, "run_times": {"this_property": ["Our DFT code, r²SCAN single point with density of states (5 atoms, 900 k-points, 5,184-point k-mesh for the density of states): 31 s on 4 vCPUs (Intel Xeon)."]}}